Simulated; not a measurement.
{"formula": "Fr2LiHoBr6", "space_group": "Fm-3m", "property": "relaxed structure and formation energy", "method": {"name": "r²SCAN+rVV10", "program": "our DFT code", "known_error": "On compounds with a large volume per atom in our tests, it missed measured formation enthalpies by 0.06 eV per atom and volumes by 1.7% on average."}, "notes": ["DFT took every step of the relaxation. No distortion of lower symmetry was looked for, except any that an order of spins or orbitals brings, so the crystal may be unstable against one.", "The values with spin–orbit coupling rest on a further run, with no atom moved. All the others leave it out.", "The hull is built from a list of measured and predicted phases of these elements, in the same method. Most of those were relaxed by a learned potential and then loosely by DFT, which in a few left the potential's cell as it was.", "Our list of phases has no other structure of this formula, so none was compared.", "Nearly all the compounds of Fr from which the hull is built are copies of like elements' compounds, so a missing competing phase is likelier than usual.", "Ho is calculated as trivalent, with its 4f electrons held in the core, so their moment and levels are left out. Its PAW file is pslibrary's, regenerated with an added f projector that was set by agreement with VASP.", "Holding 4f in the core leaves false steps in formation energy from one lanthanide to the next. The energy above the hull mostly cancels these steps. A frozen 4f shell overstates the lanthanides' contraction. In our r²SCAN tests against measured cells, insulators' volumes were typically 2% too large with Pr or Nd and 1 to 2% too small with Dy to Tm, against 0.5% too large with Y, La or Lu.", "Francium has no stable isotope, so this crystal is radioactive.", "The gap in r²SCAN+rVV10 is usually too narrow, but the 4f levels that are left out, above all Pr's and Tb's, can really lie inside a wide gap, and make the real one narrower still.", "With spin–orbit coupling a gap in r²SCAN+rVV10 is usually too narrow, so it needn't be nearer the real one than the gap without.", "Its values with spin–orbit coupling are our DFT code's without it, plus the changes that VASP finds in r²SCAN, since our DFT code can't add it with our PAW files that hold 4f electrons in the core."], "values": {"formation_energy_eV_per_atom": -2.078, "energy_above_hull_meV_per_atom": 0, "band_gap_eV": 4.71, "gap_is_direct": true, "least_direct_gap_eV": 4.71, "density_g_per_cm3": 5.48, "volume_Å3_per_atom": 33.23, "magnetic_order_without_4f_moments": "none", "formation_energy_with_spin_orbit_eV_per_atom": -2.07, "band_gap_with_spin_orbit_eV": 4.55, "least_direct_gap_with_spin_orbit_eV": 4.55, "dimensions_of_bonding": 3, "is_polar": false, "nearest_neighbours_Å": {"Li–Br": 2.74, "Ho–Br": 2.76, "Fr–Br": 3.89}, "neighbours": {"Fr": "12 Br at 3.89 Å [FrBr₁₂ cuboctahedron]", "Li": "6 Br at 2.74 Å [LiBr₆ octahedron]", "Ho": "6 Br at 2.76 Å [HoBr₆ octahedron]", "Br": "1 Li at 2.74 Å, 1 Ho at 2.76 Å and 4 Fr at 3.89 Å"}, "lowest_mixture_of_other_formulas": [{"formula": "Fr3Ho2Br9", "space_group": "R-3c", "share_of_atoms": 0.467, "formation_energy_eV_per_atom": -2.153, "structure_is_by_analogy": true}, {"formula": "Fr3HoBr6", "space_group": "C2/c", "share_of_atoms": 0.333, "formation_energy_eV_per_atom": -2.111, "structure_is_by_analogy": true}, {"formula": "LiBr", "space_group": "Fm-3m", "share_of_atoms": 0.2, "formation_energy_eV_per_atom": -1.736, "structure_is_from": "the Materials Project"}], "energy_above_that_mixture_meV_per_atom": -22}, "structure": {"cell": {"a": 10.995}, "sites": [["Fr", "8c", 0.25, 0.25, 0.25], ["Li", "4a", 0, 0, 0], ["Ho", "4b", 0.5, 0.5, 0.5], ["Br", "24e", 0.2488, 0, 0]], "relaxed_in": "r²SCAN+rVV10", "before_relaxation": {"source": "a guess, made by putting other elements into another crystal's structure, with its cell estimated from like compounds, by learned potentials and a fit to DFT's volumes", "space_group": "Fm-3m", "cell": {"a": 11.189}, "sites": [["Fr", "8c", 0.25, 0.25, 0.25], ["Li", "4a", 0, 0, 0], ["Ho", "4b", 0.5, 0.5, 0.5], ["Br", "24e", 0.2509, 0, 0]]}}, "notes_on_the_results": {"notes": ["Through its 6 Br, Li shares corners with 6 Ho. Through its 6 Br, Ho shares corners with 6 Li. That count leaves out Fr.", "The formation energy is relative to bcc Fr (a calculated form, as the solid has never been made), bcc Li, hcp Ho (taken without spin, though weak 5d moments would lower that metal by about 20 meV per atom in r²SCAN with 4f frozen) and solid Br₂.", "The relaxed crystal is itself among the listed phases, one built by analogy with a form of Cs₂LiYBr₆.", "No moments survive from a start with parallel spins.", "The band gap is direct, at Γ.", "In VASP's r²SCAN, the gap with spin–orbit coupling is 4.60 eV, against 4.77 eV without it. Its band edges weren't searched for again with spin–orbit coupling, so its gap with that may be too wide."]}, "run_times": {"relaxation_and_ground_state": ["Our DFT code, r²SCAN+rVV10 single point, 2 runs (10 atoms): 19 s (5×5×5 k-mesh) and 23 s (3×3×3 k-mesh, spin-polarised) on 4 vCPUs (Intel Xeon).", "Our DFT code, r²SCAN+rVV10 relaxation (10 atoms, 3×3×3 k-mesh, 6 steps): 89 s on 4 vCPUs (Intel Xeon).", "Our DFT code, r²SCAN+rVV10 single point with band energies, 2 runs (10 atoms, 3×3×3 k-mesh): 26 s (bands at 2 k-points) and 29 s (bands at 20 k-points) on 4 vCPUs (Intel Xeon)."]}}